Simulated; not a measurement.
{"property": "XPS core-level shifts at a defect", "host": "zinc-blende GaAs", "formula": "GaAs", "space_group": "F-43m", "defect": "an interstitial H", "symbol": "H_i(+1)", "charge": 1, "series": ["Core-level shifts of the host's atoms around an interstitial guest in zinc-blende GaAs"], "method": "Every value is calculated by DFT, and not measured, in the plane-wave PAW program VASP 6.6.1. The cell has 216 sites, on a lattice from r²SCAN in our DFT code, with one mean-value k-point, a cutoff of 410 eV, a finer grid for the density than usual and the PAW files As_GW, Ga_GW and H. The Ga that gets a hole has Ga_d_GW instead, whose d shell is in the valence, both with the hole and without, but not in the relaxation or the table of atoms. The start is the lowest state of this charge in an earlier search of many sites, shapes and spins, in r²SCAN and HSE06. Its relaxation is in the meta-GGA r²SCAN, as a closed shell. That state's bonds, charges and core levels are used to choose at most three atoms, within 5.5 Å of the defect. On that structure, r²SCAN, the screened hybrid HSE06 and the GGA PBEsol give each one's binding energy as the difference of two total energies (ΔSCF), without and with a whole core hole. Its electron leaves the cell, the valence electrons relax, and the atoms and the other core electrons are held. The hole has no spin, and there is no spin–orbit coupling. Such an energy holds a constant of the PAW file, so only its shift is given, from a reference in the same supercell. Our own code aligns each cell with the perfect one by its far atoms' core levels, and takes out the potential of a charged defect's images, as Kumagai and Oba's point charges (Phys. Rev. B 89, 195205) in the crystal's calculated static permittivity. Bader charges are from critic2, with the smooth valence density summed in the whole density's basins, so they can differ from all-electron ones. The warm-ups start from neutral atoms' density, which in a charged cell draws a harmless warning from VASP's mixer (BRMIX).", "definitions": "A positive shift is to a higher binding energy. It's that between two peaks of one sample, with one Fermi level, in the limit of few defects. A defect that moves the Fermi level also moves all the peaks together, which isn't counted. A charged defect's own potential is counted, with no screening by free carriers or by a nearby defect of the other sign. The initial-state part is from the Kohn–Sham core level in the ground state, and the screening part is the rest, which is negative where the electrons screen the hole better than at the reference. The final state is the one that an SCF with a closed shell reached, and there are no satellites, widths or intensities. Few atoms lie beside a dilute defect, so a shift doesn't show that its peak could be seen. A small v is a vacancy.", "lab_check": "This method missed its lab check, whose mark was a mean miss of 25%. On 36 shifts of a host's atom with one or two known bonds changed, r²SCAN's mean miss was 0.63 eV, or 56% of the measured shifts' mean size (59% in HSE06 and 52% in PBEsol). Of the 34 that were measured at 0.3 eV or more, it gave 33 the right sign and 1 almost no shift, but it gave the smaller shift of Si–H in silicon the wrong sign. All are lines of O, C, Si, Ge or As, so no metal's line was checked, and none was measured at a lone defect in a bulk crystal. They are of the same bond at a surface, at an interface or in a film, where its strain, screening and charge differ. Our shift was too large in 13 of the 14 where our defect was charged (mostly O–H), and too small in 15 of the 22 where it was neutral. On 6 shifts between two forms of a guest, mostly in heavily doped or implanted samples, r²SCAN's mean miss was 2.55 eV (89%), with every sign right. Most of that miss is from two shifts in SiO₂ between forms of opposite charge, which it made about 2.5 times too large.", "known_error": "In our tests in r²SCAN, a cell about twice as large moved 35 shifts at 16 charged defects by a mean 0.02 eV (1.5% of their mean size) and at most 0.08, and 12 shifts at 6 neutral ones by a mean 0.04 eV (6%) and at most 0.15, at a deep defect in silicon. A cutoff of 600 eV with harder PAW files for the light elements moved 20 shifts by a mean 0.01 eV (0.7%). Like atoms' core levels in the perfect cells differ by up to 0.04 eV, and mostly by under 0.01, so a shift of under 0.1 eV means little. Searching 61 defects again, with three times the random moves, found a lower state at 7 of their 183 stable charges (4%).", "notes": ["H has no core level.", "With one k-point, atoms that should be alike beside a deep defect in silicon can differ in their places and shifts, and the most shifted of them is the one given. This host's narrow gap probably gives it the same error.", "This PAW file for As freezes the shallow 3d shell that holds the hole, which can put its shifts off, above all beside O or F. "], "lines": [{"line": "As 3d", "atom": "As2", "which": "an As that is bonded to H, and is on or near a site of its own, 1.5 Å from the nearest part of the defect", "neighbours_in_r²SCAN": "1 H at 1.53 Å and 3 Ga at 2.47 Å", "Bader_charge_in_r²SCAN_e": -0.22, "against": "the line of As in the perfect crystal", "shift_eV": {"r²SCAN": 0.9, "HSE06": 0.94, "PBEsol": 0.78}, "agreement_between_methods": "The three methods agree on the sign. They span 0.16 eV, or 18% of their mean size.", "parts_in_r²SCAN_eV": {"initial_state": 0.81, "screening": 0.09}, "alignment_and_images_included_in_r²SCAN_eV": 0.18, "reference_sites_in_r²SCAN": [{"neighbours": "4 Ga at 2.45 Å", "Bader_charge_e": -0.67}]}, {"line": "Ga 2p", "atom": "Ga3", "which": "the Ga whose bonds the defect changes most, or one of several such, which is on or near a site of its own, 1.9 Å from the nearest part of the defect", "neighbours_in_r²SCAN": "1 H at 1.87 Å and 3 As at 2.40 Å", "Bader_charge_in_r²SCAN_e": 0.66, "against": "the line of Ga in the perfect crystal", "shift_eV": {"r²SCAN": 0.76, "HSE06": 0.8, "PBEsol": 0.68}, "agreement_between_methods": "The three methods agree on the sign. They span 0.12 eV, or 16% of their mean size.", "parts_in_r²SCAN_eV": {"initial_state": 0.78, "screening": -0.02}, "alignment_and_images_included_in_r²SCAN_eV": 0.18, "reference_sites_in_r²SCAN": [{"neighbours": "4 As at 2.45 Å", "Bader_charge_e": 0.67}]}], "structure_in_r²SCAN": {"shape": "One H lies between the sites, with 1 As at 1.53 Å. Of the host's other atoms, these have drawn apart: As–Ga from 2.45 to 3.40 Å.", "largest_force_eV_per_Å": 0.03, "triplet_above_the_closed_shell_at_this_structure_and_k_point_eV": 1.48, "nearest_and_most_shifted_atoms": {"columns": "atom, x, y and z (Å from the defect's middle), Bader charge (e), and initial-state shift (eV; As 3d and Ga 2p) from its own site in the perfect crystal, or for one of the defect's own atoms from its reference. The initial-state shifts of Ga are rough here, with the d shell frozen, which has moved them by up to 0.6 eV, or more than their size", "rows": ["H1 0.000 0.000 0.000 -0.29 –", "As2 0.884 0.883 0.891 -0.22 +0.81", "Ga3 -1.083 -1.077 -1.074 +0.66 +0.70", "Ga4 2.159 2.162 -0.793 +0.66 +0.26", "Ga5 2.159 -0.802 2.167 +0.66 +0.26", "Ga6 -0.802 2.161 2.166 +0.66 +0.26", "As7 0.682 -2.232 -2.225 -0.66 +0.37", "As8 -2.236 0.688 -2.228 -0.66 +0.38", "As9 -2.233 -2.231 0.691 -0.66 +0.37", "As10 3.497 0.656 -2.172 -0.66 +0.25", "As11 0.653 3.501 -2.173 -0.66 +0.25", "As12 3.499 -2.179 0.662 -0.66 +0.25", "As13 -2.180 3.502 0.660 -0.66 +0.25", "As14 -2.180 0.656 3.505 -0.66 +0.25", "As15 0.654 -2.179 3.507 -0.66 +0.25", "Ga16 2.077 -0.736 -3.611 +0.67 +0.27", "Ga17 -0.739 2.082 -3.612 +0.67 +0.27", "Ga18 2.078 -3.617 -0.730 +0.67 +0.27", "Ga19 -0.738 -3.617 2.086 +0.67 +0.27"]}, "primitive_cell_Å": ["2.8340 -2.8341 0.0000", "-2.8340 0.0000 -2.8340", "2.8340 2.8341 0.0000"], "supercell_matrix": [[3, 6, 3], [3, 0, 3], [3, 0, -3]], "nearest_image_Å": 17}, "run_times": ["r²SCAN relaxation in VASP, with core levels and a triplet's single point (217 atoms): 1,743 s on 16 vCPUs (AMD EPYC).", "r²SCAN relaxation of the perfect cell in VASP, with core levels (216 atoms): 655 s on 16 vCPUs (AMD EPYC).", "r²SCAN single point in VASP, and its Bader charges in critic2, 2 runs (216 to 217 atoms): 976 to 1,075 s each on 16 vCPUs (AMD EPYC).", "r²SCAN single points without a core hole and with each, in VASP, from a semilocal warm-up, 4 runs (216 to 217 atoms): 730 to 1,392 s each on 16 vCPUs (AMD EPYC).", "HSE06 single point without a core hole, in VASP, from a semilocal warm-up, 4 runs (216 to 217 atoms): 1,531 to 2,547 s each on 16 vCPUs (AMD EPYC, Intel Xeon).", "HSE06 single point with a core hole, in VASP, from a semilocal warm-up, 4 runs (216 to 217 atoms): 1,613 to 2,286 s each on 16 vCPUs (AMD EPYC, Intel Xeon).", "PBEsol single points without a core hole and with each, in VASP, from a semilocal warm-up, 4 runs (216 to 217 atoms): 459 to 630 s each on 16 vCPUs (AMD EPYC, Intel Xeon).", "PBEsol single point without a core hole, in VASP, from a semilocal warm-up (216 atoms): 140 s on 16 vCPUs (Intel Xeon)."]}